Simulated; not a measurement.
{"formula": "PbSiF6", "space_group": "R-3m", "property": "relaxed structure and formation energy", "method": {"name": "r²SCAN", "program": "dft", "known_error": "On oxides and halides in our tests, it missed measured formation enthalpies by 0.07 eV per atom and volumes by 1% on average. Its competing phases and elements may have used any of our builds. Put on one zero, their energies agreed within 0.13 meV per atom in nine of ten, but about one magnetic run in fifty ended in another state."}, "notes": ["A learned potential took the relaxation's first steps, and DFT finished it. No distortion of lower symmetry was looked for, except any that an order of spins or orbitals brings, so the crystal may be unstable against one.", "The values with spin–orbit coupling rest on a further run, with no atom moved. All the others leave it out. In our tests on four compounds of Pb, formation energies lay 0.12 eV per atom below measured enthalpies on average without the coupling, and 0.03 below with it.", "The hull is built from a list of measured and predicted phases of these elements, in the same method. Most of those were relaxed by a learned potential and then loosely by DFT, which in a few left the potential's cell as it was.", "Without spin–orbit coupling, which lowers free atoms of Tl, Pb, Bi and Po, the cohesive energy is too high.", "The formation energy is relative to fcc Pb, diamond Si and F₂ molecules.", "Without spin–orbit coupling, the gap in r²SCAN of a halide of Tl or Pb is typically about 10% too narrow.", "With spin–orbit coupling a gap in r²SCAN is usually too narrow, so it needn't be nearer the real one than the gap without."], "structure": {"cell": {"a": 7.047, "c": 6.727}, "sites": [["Pb", "3a", 0, 0, 0], ["Si", "3b", 0, 0, 0.5], ["F", "18h", 0.1119, 0.8881, 0.649]], "relaxed_in": "r²SCAN", "before_relaxation": {"source": "a calculated one, made by putting other elements into a structure from the Materials Project or the Crystallography Open Database and relaxing it with the learned potential PET-OMat", "space_group": "R-3m", "cell": {"a": 7.202, "c": 6.802}, "sites": [["Pb", "3a", 0, 0, 0], ["Si", "3b", 0, 0, 0.5], ["F", "18h", 0.1109, 0.8891, 0.65]]}}, "values": {"formation_energy_eV_per_atom": -3.154, "energy_above_hull_meV_per_atom": 0, "cohesive_energy_eV_per_atom": 4.75, "band_gap_eV": 6.69, "gap_is_direct": false, "least_direct_gap_eV": 6.95, "density_g_per_cm3": 6.01, "volume_Å3_per_atom": 12.05, "magnetic_order": "none", "formation_energy_with_spin_orbit_eV_per_atom": -3.102, "band_gap_with_spin_orbit_eV": 5.86, "least_direct_gap_with_spin_orbit_eV": 6.07, "dimensions_of_bonding": 3, "is_polar": false, "nearest_neighbours_Å": {"Si–F": 1.69, "Pb–F": 2.71}, "neighbours": {"Pb": "12 F (6 at 2.71 and 6 at 2.73 Å)", "Si": "6 F at 1.69 Å [SiF₆ octahedron]", "F": "1 Si at 1.69 Å and 2 Pb at 2.71 and 2.73 Å"}, "shortest_distances_of_other_pairs_Å": {"Pb–Si": 3.36}, "lowest_mixture_of_other_formulas": [{"formula": "Pb2SiF8", "space_group": "C2/m", "share_of_atoms": 0.688, "formation_energy_eV_per_atom": -2.974, "structure_is_from": "Alexandria"}, {"formula": "SiF4", "space_group": "I-43m", "share_of_atoms": 0.312, "formation_energy_eV_per_atom": -3.381, "structure_is_from": "the Materials Project"}], "energy_above_that_mixture_meV_per_atom": -54}, "notes_on_the_results": {"notes": ["Through its 12 F, Pb shares faces with 2 Si, edges with 6 Pb, and corners with 6 Si. Through its 6 F, Si shares faces with 2 Pb, and corners with 6 Pb.", "Another structure of this formula, one from Alexandria in space group Fm-3m, lies 54 meV per atom above the crystal.", "The relaxed crystal is itself among the listed phases, one from our own calculations.", "No moments survive from a start with parallel spins.", "The band gap is indirect, from a point near k = (0.07, 0.6, 0.51) to the zone-boundary point k = (0.5, 0, 0.5). The least direct gap lies at the zone-boundary point k = (0.5, 0, 0.5). Here k is in the reciprocal axes of the conventional cell."]}, "run_times": {"relaxation_and_ground_state": ["r²SCAN single point, 2 runs (8 atoms): 4 s (80 k-points) and 6 s (100 k-points, spin-polarised) on 4 vCPUs (AMD EPYC).", "r²SCAN relaxation, 2 runs (8 atoms): 8 s (100 k-points, 7 steps) and 9 s (432 k-points, 2 steps) on 4 vCPUs (AMD EPYC).", "r²SCAN single point with band energies, 3 runs (8 atoms, 100 k-points): from 5 s (bands at 28 k-points) to 10 s (bands at 36 k-points) on 4 vCPUs, summing to 22 s.", "r²SCAN+SOC single point with band energies (8 atoms, 80 k-points, bands at 11 k-points): 7 s on 4 vCPUs (Intel Xeon).", "r²SCAN+SOC single point with band energies (8 atoms, 80 k-points, with a search for the band edges over many further k-points): 9 s on 16 vCPUs (Intel Xeon).", "Together these used 6.1 vCPU-minutes."]}}